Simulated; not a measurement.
{"material": "amorphous SiO₂/largely crystalline HfO₂ with an oxide layer of 50% Mo and 50% Pm", "family": "dipole layers between amorphous silica and largely crystalline hafnia", "design": {"dopant": "Mo", "codopant": "Pm", "share": 50}, "added_cations_1e14_per_cm2": {"Mo": 3.63, "Pm": 3.63}, "method": "Learned potentials made this structure. NEP89 quenched the two films, and PET-MAD relaxed them, and then, with every mass set to 25 u, melted the middle of the stack at 5000 K, held it at 3200 K for 4.5 ps, cooled it to 1400 K in 9 ps and then to 100 K, and relaxed it. r²SCAN in our DFT code at 500 eV (PAW, Γ point, dipole correction) then relaxed it for up to 12 steps, towards 0.12 eV/Å. Atoms tagged 0 stayed where the potentials put them, and those tagged 2 moved as one body. The undoped stacks' and crystalline oxides' values were calculated beforehand in our DFT code, with the same PAW files. A threshold shift is the vacuum step of a blank, which is the same stack with a layer of HfO₂, less this stack's. The learned potential is poor for open 4f shells, so it melted La in place of Pm, and only the DFT relaxation tells the two apart. There Pm is trivalent, with its 4f electrons held in the core, so their levels are left out of the gap.", "check_against_measurements": "This method missed its check: for six elements, differences between mean shifts were 0.32 V off, where 0.25 was allowed and predicting no change gives 0.44. That supports a large change's direction, and not its size. The other quantities are unchecked. No measured shift was compared for Mo. No measured shift was compared for Pm.", "limits": "There is no silicon channel, gate metal or fixed charge, and the layer was put at the interface by hand. The potentials have no explicit long-range electrostatics. PET-MAD's energies favour large dipoles more than r²SCAN's do, so it probably exaggerates differences between layers. The slab's free faces can set its gap. The melt's height is fixed by an assumed volume for each oxide, which the added thickness mostly repeats.", "note": "This is one small glass. Its step scatters from glass to glass by 0.6 to 1.2 V, depending on the layer, so only the mean of many is a prediction. A state's shares are as our DFT code divides it among the atoms, and another division would give other shares.", "caution": "Some of these results are doubtful; see the notes after them.", "zero_of_the_shifts": "The blank only adds HfO₂ to HfO₂, which should shift nothing, yet its vacuum step lies 0.26 ± 0.05 V from that of the stack with no layer, for an unknown cause. So the zero of these shifts is unsure by about that much, and those from the blank were mostly more negative than the measured ones.", "threshold_shift_of_all_cells_V": {"mean": -0.366, "standard_error": 0.074, "cells": 124, "mean_from_the_stack_with_no_layer": -0.095}, "r2SCAN": {"vacuum_step_hafnia_less_silica_eV": 1.394, "slab_gap_eV": 1.654, "highest_filled_state_shares": {"O": 0.94, "Si": 0.0, "Hf": 0.04, "Pm": 0.01, "Mo": 0.0}, "lowest_empty_state_shares": {"O": 0.41, "Si": 0.01, "Hf": 0.01, "Pm": 0.0, "Mo": 0.57}, "threshold_shift_V": -1.848, "largest_force_left_eV_per_angstrom": 0.091, "dopants": {"Mo": {"effective_coordination_number": 3.86, "oxygen_bond_angstrom": 1.773, "share_of_its_oxygens_on_Si": 0.18, "share_of_its_oxygens_on_Hf": 0.53}, "Pm": {"effective_coordination_number": 5.85, "oxygen_bond_angstrom": 2.406, "share_of_its_oxygens_on_Si": 0.13, "share_of_its_oxygens_on_Hf": 0.74}}, "Si_O_Si_bridges": 43, "oxygens_on_one_Si": 10, "O_O_bonds": 0}, "structure_from_the_learned_potentials": {"cell_angstrom": [10.5, 10.5, 30.0], "elements": "O O Si Si Si O O O Si O O Si O O Si O Si O Si Si O O O O O Si O Si O O O O Si O Si Si O O Si O O O O Si O O O O O O Si O O Si O O O O O O Si O Si O Si Si O O O Si Si O O O O O O O Hf O O Hf O Hf O Hf Hf O Hf O Hf Hf O O Hf O O O Hf O O O O O O Hf O O Hf O O Hf O O Hf O Hf O Hf O Hf Hf Hf O Hf O Hf O O O Hf O O O O O O O O O Hf O O Hf O O O Pm O O O Pm O Mo Pm O Mo Mo O O O O O Pm Mo O O O O O", "tags": "11100011100110011011101000011110000000100010011110101111001111101011100022111121112122111221121122212221122111211111211112212211121212112211111211111111111111111111111111", "positions_angstrom": [[6.56, 0.464, 10.831], [8.073, 0.538, 15.817], [10.461, 5.446, 12.937], [5.177, 0.056, 6.811], [10.236, 8.836, 7.197], [8.065, 0.122, 8.51], [5.942, 4.815, 16.741], [4.234, 2.3, 8.647], [0.009, 1.129, 12.355], [1.141, 4.42, 7.59], [4.697, 5.555, 5.63], [2.714, 2.58, 15.884], [8.364, 4.998, 18.248], [2.021, 5.082, 5.226], [1.091, 3.98, 6.024], [1.109, 4.656, 13.778], [3.994, 8.755, 10.638], [6.965, 6.523, 6.774], [9.791, 9.359, 10.328], [5.438, 3.34, 8.944], [3.09, 3.866, 12.238], [5.476, 10.496, 8.374], [7.8, 6.848, 9.129], [4.266, 1.364, 6.412], [8.49, 2.088, 6.781], [3.159, 6.142, 5.756], [2.283, 10.496, 5.44], [6.707, 0.712, 9.242], [9.226, 4.336, 12.909], [2.775, 2.024, 10.508], [5.008, 3.775, 10.501], [9.384, 10.019, 6.401], [2.674, 8.983, 5.954], [4.204, 9.258, 6.531], [2.622, 1.268, 6.424], [8.585, 3.684, 6.437], [8.774, 4.814, 7.618], [2.877, 6.382, 7.343], [3.21, 1.111, 9.235], [6.706, 0.15, 6.205], [2.934, 7.616, 5.072], [1.292, 8.655, 6.786], [9.969, 0.355, 10.993], [8.154, 0.487, 6.932], [1.854, 2.555, 5.846], [5.536, 8.182, 10.295], [1.058, 6.513, 9.139], [4.561, 5.618, 14.092], [2.808, 4.626, 9.586], [9.471, 7.399, 7.004], [3.342, 3.555, 10.676], [7.084, 4.106, 5.847], [7.29, 6.673, 11.74], [1.822, 3.33, 13.162], [6.728, 2.354, 9.009], [2.873, 7.556, 10.601], [10.009, 3.853, 5.591], [5.543, 4.683, 7.994], [0.8, 5.864, 11.587], [8.221, 8.87, 10.64], [7.148, 7.605, 10.417], [8.557, 9.691, 13.213], [1.28, 7.089, 10.631], [2.164, 1.002, 7.984], [8.812, 3.104, 13.988], [2.068, 5.464, 8.407], [7.209, 3.198, 14.085], [4.232, 2.995, 15.627], [9.243, 1.689, 13.221], [8.352, 6.4, 7.636], [6.032, 5.204, 6.52], [10.206, 9.215, 8.777], [9.457, 3.398, 23.283], [1.952, 10.258, 22.664], [10.083, 1.878, 21.377], [6.967, 6.184, 14.505], [0.891, 0.481, 19.076], [4.961, 7.114, 19.093], [3.394, 8.659, 23.113], [7.531, 8.115, 19.728], [8.046, 4.367, 21.395], [10.32, 3.964, 17.11], [10.036, 8.742, 24.928], [5.995, 3.86, 22.031], [1.982, 1.664, 24.589], [3.163, 1.622, 22.926], [1.724, 6.95, 16.838], [3.356, 8.066, 21.21], [3.461, 1.533, 19.476], [4.211, 3.44, 23.079], [8.769, 1.479, 23.079], [0.614, 0.132, 21.007], [0.415, 8.556, 20.495], [6.893, 4.815, 23.824], [6.001, 0.258, 22.063], [0.432, 8.441, 17.294], [9.848, 7.092, 23.042], [7.295, 7.805, 24.854], [6.019, 6.679, 23.903], [9.812, 6.778, 13.515], [9.962, 10.234, 22.788], [1.587, 3.614, 22.79], [2.063, 8.71, 24.743], [5.971, 10.209, 17.643], [3.537, 5.932, 16.553], [0.709, 6.985, 24.503], [1.806, 6.874, 22.804], [2.122, 1.623, 21.16], [5.873, 7.591, 20.84], [2.71, 5.116, 21.05], [1.975, 5.089, 24.812], [8.03, 7.57, 13.697], [5.62, 9.633, 20.311], [3.464, 10.308, 14.689], [7.312, 10.336, 19.212], [1.989, 6.55, 18.726], [8.802, 5.302, 23.044], [7.497, 7.055, 22.333], [0.95, 3.58, 20.676], [1.71, 3.668, 16.579], [1.68, 6.962, 20.71], [3.106, 5.235, 23.104], [0.594, 3.447, 24.484], [2.587, 1.252, 16.803], [8.465, 8.602, 23.449], [9.978, 1.482, 24.771], [4.659, 8.774, 17.993], [0.109, 5.507, 20.716], [4.7, 2.468, 18.325], [7.462, 10.395, 23.447], [1.691, 10.124, 17.505], [9.998, 5.273, 24.824], [8.892, 9.691, 18.082], [5.479, 8.45, 22.666], [7.818, 0.424, 21.009], [9.439, 3.236, 15.47], [4.024, 6.825, 24.164], [4.39, 0.083, 23.351], [3.347, 10.105, 18.851], [7.536, 1.834, 18.571], [8.015, 3.573, 19.5], [6.832, 2.159, 22.718], [4.675, 1.616, 21.162], [0.77, 10.332, 24.377], [0.256, 0.084, 15.9], [3.487, 10.083, 9.783], [6.004, 4.003, 20.031], [9.379, 7.084, 18.905], [2.991, 8.6, 16.877], [3.804, 9.311, 12.172], [6.243, 0.817, 13.683], [4.075, 4.784, 18.806], [2.346, 3.253, 19.286], [6.984, 10.255, 12.601], [6.159, 4.705, 12.796], [10.129, 3.31, 19.036], [5.193, 6.037, 15.737], [2.539, 9.528, 13.537], [6.234, 8.721, 12.976], [0.847, 2.512, 12.129], [2.024, 8.043, 14.245], [0.36, 8.36, 11.052], [8.632, 8.318, 15.519], [6.073, 2.035, 16.517], [9.194, 9.836, 16.303], [5.174, 5.822, 22.037], [1.048, 0.035, 13.015], [2.137, 2.324, 14.349], [0.021, 5.871, 16.845], [5.508, 7.714, 16.277]]}, "structure_after_r2SCAN": {"cell_angstrom": [10.5, 10.5, 30.0], "elements": "O O Si Si Si O O O Si O O Si O O Si O Si O Si Si O O O O O Si O Si O O O O Si O Si Si O O Si O O O O Si O O O O O O Si O O Si O O O O O O Si O Si O Si Si O O O Si Si O O O O O O O Hf O O Hf O Hf O Hf Hf O Hf O Hf Hf O O Hf O O O Hf O O O O O O Hf O O Hf O O Hf O O Hf O Hf O Hf O Hf Hf Hf O Hf O Hf O O O Hf O O O O O O O O O Hf O O Hf O O O Pm O O O Pm O Mo Pm O Mo Mo O O O O O Pm Mo O O O O O", "tags": "11100011100110011011101000011110000000100010011110101111001111101011100022111121112122111221121122212221122111211111211112212211121212112211111211111111111111111111111111", "positions_angstrom": [[6.543, 0.502, 10.819], [8.303, 0.912, 15.65], [10.454, 5.59, 12.84], [5.177, 0.056, 6.811], [10.236, 8.836, 7.197], [8.065, 0.122, 8.51], [6.143, 5.123, 16.674], [4.244, 2.322, 8.62], [0.03, 1.293, 12.271], [1.141, 4.42, 7.59], [4.697, 5.555, 5.63], [2.906, 2.962, 15.731], [8.704, 5.438, 17.95], [2.021, 5.082, 5.226], [1.091, 3.98, 6.024], [1.101, 4.812, 13.681], [4.033, 8.8, 10.625], [6.965, 6.523, 6.774], [9.831, 9.435, 10.333], [5.452, 3.345, 8.949], [3.116, 4.027, 12.193], [5.476, 10.496, 8.374], [7.816, 6.891, 9.108], [4.266, 1.364, 6.412], [8.49, 2.088, 6.781], [3.159, 6.142, 5.756], [2.283, 10.496, 5.44], [6.708, 0.72, 9.239], [9.211, 4.509, 12.778], [2.842, 2.071, 10.522], [5.054, 3.807, 10.494], [9.384, 10.019, 6.401], [2.674, 8.983, 5.954], [4.204, 9.258, 6.531], [2.622, 1.268, 6.424], [8.585, 3.684, 6.437], [8.774, 4.814, 7.618], [2.877, 6.382, 7.343], [3.219, 1.15, 9.242], [6.706, 0.15, 6.205], [2.934, 7.616, 5.072], [1.292, 8.655, 6.786], [10.001, 0.464, 10.921], [8.154, 0.487, 6.932], [1.854, 2.555, 5.846], [5.581, 8.263, 10.274], [1.082, 6.566, 9.088], [4.739, 6.076, 13.968], [2.844, 4.642, 9.549], [9.471, 7.399, 7.004], [3.39, 3.615, 10.678], [7.084, 4.106, 5.847], [7.284, 6.72, 11.71], [1.832, 3.49, 13.095], [6.739, 2.357, 8.966], [2.93, 7.589, 10.534], [10.009, 3.853, 5.591], [5.543, 4.683, 7.994], [0.806, 5.953, 11.486], [8.282, 8.904, 10.64], [7.188, 7.656, 10.418], [8.593, 9.917, 13.138], [1.326, 7.174, 10.571], [2.164, 1.002, 7.984], [8.837, 3.303, 13.9], [2.068, 5.464, 8.407], [7.232, 3.339, 14.005], [4.394, 3.41, 15.345], [9.292, 1.887, 13.139], [8.352, 6.4, 7.636], [6.032, 5.204, 6.52], [10.206, 9.215, 8.777], [9.754, 3.887, 23.002], [2.248, 10.748, 22.383], [10.359, 2.349, 21.114], [7.195, 6.256, 14.479], [1.187, 1.004, 18.819], [5.22, 7.505, 18.898], [3.691, 9.148, 22.831], [7.848, 8.533, 19.379], [8.345, 4.841, 21.106], [10.45, 4.427, 16.904], [10.333, 9.232, 24.646], [6.3, 4.359, 21.79], [2.279, 2.153, 24.308], [3.46, 2.112, 22.645], [1.99, 7.375, 16.598], [3.61, 8.609, 20.932], [3.64, 2.016, 19.174], [4.508, 3.93, 22.797], [9.066, 1.969, 22.797], [0.897, 0.615, 20.752], [0.674, 9.031, 20.179], [7.19, 5.304, 23.542], [6.278, 0.723, 21.774], [0.674, 8.871, 17.085], [10.145, 7.582, 22.76], [7.592, 8.295, 24.573], [6.316, 7.168, 23.621], [9.872, 6.974, 13.372], [10.259, 10.723, 22.506], [1.884, 4.104, 22.508], [2.36, 9.2, 24.461], [6.171, 10.679, 17.354], [3.732, 6.226, 16.446], [1.005, 7.474, 24.221], [2.102, 7.363, 22.523], [2.377, 2.13, 20.888], [6.228, 8.029, 20.577], [3.018, 5.635, 20.768], [2.271, 5.579, 24.531], [8.146, 7.769, 13.82], [5.912, 10.035, 19.975], [3.452, 10.572, 14.556], [7.572, 10.802, 18.915], [2.251, 7.03, 18.494], [9.099, 5.791, 22.762], [7.803, 7.537, 22.048], [1.185, 4.065, 20.415], [1.82, 3.996, 16.356], [1.974, 7.475, 20.452], [3.402, 5.724, 22.822], [0.891, 3.936, 24.202], [2.93, 1.662, 16.706], [8.761, 9.091, 23.168], [10.275, 1.971, 24.49], [4.912, 9.233, 17.891], [0.371, 6.024, 20.392], [4.916, 2.987, 18.094], [7.758, 10.885, 23.166], [1.953, 10.522, 17.324], [10.295, 5.762, 24.542], [9.24, 10.226, 17.895], [5.776, 8.939, 22.384], [8.095, 0.86, 20.697], [9.508, 3.57, 15.33], [4.321, 7.315, 23.883], [4.687, 0.572, 23.069], [3.571, 10.521, 18.693], [7.732, 2.317, 18.276], [8.235, 4.055, 19.226], [7.116, 2.62, 22.389], [4.916, 2.019, 20.848], [1.067, 10.821, 24.096], [0.525, 0.48, 15.681], [3.497, 10.126, 9.776], [6.263, 4.515, 19.784], [9.745, 7.546, 18.655], [3.284, 9.002, 16.719], [3.829, 9.344, 12.156], [6.235, 0.922, 13.7], [4.312, 5.252, 18.687], [2.578, 3.775, 19.028], [6.964, 10.35, 12.621], [6.221, 4.942, 12.83], [10.352, 3.734, 18.811], [5.382, 6.342, 15.664], [2.54, 9.694, 13.481], [6.309, 8.784, 13.062], [0.889, 2.661, 12.031], [2.05, 8.263, 14.327], [0.47, 8.483, 11.016], [8.83, 8.635, 15.476], [6.228, 2.446, 16.361], [9.466, 10.241, 16.121], [5.477, 6.316, 21.77], [1.066, 0.183, 12.915], [2.24, 2.51, 14.262], [0.289, 6.318, 16.602], [5.768, 8.006, 16.137]]}, "notes_on_the_results": {"known_limit": "Where our DFT code holds a lanthanide's 4f shell in the core, it uses pslibrary's PAW files with an added f projector. That projector was set by agreement with VASP, so a repeat in VASP isn't wholly independent. "}, "run_times": ["melt and quench of 2 cells with the learned potential PET-MAD, 64 runs (170 atoms): 2,472 to 7,018 s each on 4 vCPUs (AMD EPYC, Intel Xeon).", "r²SCAN relaxation in our DFT code, 126 runs (170 atoms): 130 to 1,284 s each on 16 vCPUs (AMD EPYC, Intel Xeon).", "HSE06 single point in our DFT code, 4 runs (170 atoms): 498 to 1,972 s each on 16 vCPUs (AMD EPYC, Intel Xeon)."]}